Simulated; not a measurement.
{"formula": "Cs3K2CuSb2", "space_group": "R-3m", "property": "electric field gradients and quadrupole couplings", "method": {"name": "r²SCAN+rVV10", "program": "dft", "known_error": "In our tests on 74 crystals, 83 quadrupole couplings of various elements lay typically 10% from the measured ones, and within 25% four times in five, though small ones can be far off."}, "notes": ["The gradients are for atoms at rest. Vzz is the tensor's principal value of largest size. A coupling is the size of eQVzz/h, for the isotope's tabulated quadrupole moment Q (Stone, IAEA, INDC(NDS)-0833, 2021). A site's number counts its element's sites in the structure's order.", "Spin–orbit coupling is left out, which can move the gradients at and beside Sb. In our tests it moved some heavy elements' by next to nothing, and Bi's in Bi₂Se₃ by over half.", "The remaining notes are on the crystal's structure and ground state.", "The gap in r²SCAN+rVV10 is typically 20 to 30% too narrow, by our tests.", "With spin–orbit coupling a gap in r²SCAN+rVV10 is usually too narrow, so it needn't be nearer the real one than the gap without."], "values": {"sites": {"Cs1": {"Vzz_1e21_V_per_m2": 1.92, "asymmetry": 0.0, "isotope": "133Cs", "quadrupole_coupling_size_MHz": 0.16, "highest_NQR_line_MHz": 0.034}, "Cs2": {"Vzz_1e21_V_per_m2": 7.1, "asymmetry": 0.0, "isotope": "133Cs", "quadrupole_coupling_size_MHz": 0.589, "highest_NQR_line_MHz": 0.126}, "K": {"Vzz_1e21_V_per_m2": 0.7, "asymmetry": 0.0, "isotope": "39K", "quadrupole_coupling_size_MHz": 1.02, "highest_NQR_line_MHz": 0.51}, "Cu": {"Vzz_1e21_V_per_m2": -9.13, "asymmetry": 0.0, "Vzz_axis": "along c (towards a neighbouring Sb)", "isotope": "63Cu", "quadrupole_coupling_size_MHz": 48.6, "highest_NQR_line_MHz": 24.3}, "Sb": {"Vzz_1e21_V_per_m2": 1.63, "asymmetry": 0.0, "isotope": "121Sb", "quadrupole_coupling_size_MHz": 21.5, "highest_NQR_line_MHz": 6.44}}}, "structure": {"cell": {"a": 6.176, "c": 28.264}, "sites": [["Cs", "3a", 0, 0, 0], ["Cs", "6c", 0, 0, 0.142], ["K", "6c", 0, 0, 0.2854], ["Cu", "3b", 0, 0, 0.5], ["Sb", "6c", 0, 0, 0.4118]], "relaxed_in": "r²SCAN+rVV10", "starting_structure": "a calculated one from the Open Quantum Materials Database"}, "ground_state": {"method": "r²SCAN+rVV10", "program": "dft", "energy_above_hull_meV_per_atom": 0, "magnetic_order": "none"}, "notes_on_the_results": {"notes": ["By Löwdin's projections, Cu's d orbitals hold 9.80 electrons, and dxy + dx²−y² − (dxz + dyz)/2 − dz² is +0.09, with z along the axis of Vzz. These counts move charge from anions to cations, so they compare only between sites with like neighbours, and to about 0.03 electron. A positive imbalance makes Vzz more positive, but uneven p orbitals, which aren't counted, often outweigh it."]}, "run_times": {"this_property": ["r²SCAN+rVV10 single point with electric field gradients (8 atoms, 196 k-points): 38 s on 4 vCPUs (Intel Xeon).", "r²SCAN+rVV10 single point (8 atoms, 196 k-points): 45 s on 4 vCPUs (Intel Xeon).", "Together these used 5.5 vCPU-minutes."]}}